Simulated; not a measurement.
{"property": "core-level binding energies and their shifts (XPS)", "surface": "bare TiN(100)", "species": "Ru(C6H6)(chd) ((benzene)(1,3-cyclohexadiene)ruthenium), adsorbed whole. Its Ru is bonded to 1 N of the surface; 2 of its C are each bonded to 1 Ti of the surface; 1 of its H is bonded to 1 Ti of the surface. Within the adsorbate 4 Ru–C bonds opened.", "series": ["Core levels after adsorption of compounds of Ru on bare TiN(100), changing the ligands", "Core levels after adsorption of Ru(C6H6)(chd) on the metals, nitrides and oxides that meet in selective deposition, changing the surface"], "slab": "The slab was cut from the bulk crystal, with 4 atomic layers. The lowest 2 are held at the bulk's places. Here its cell has 52 Ti, 52 N, Ru, 12 C and 14 H in all, on 1.16 nm², which makes 0.86 of the added species per nm².", "definition": "A binding energy is the energy that takes one electron out of that atom's core shell, with the other electrons relaxed and the nuclei held, as in the main line of an X-ray photoelectron spectrum (XPS). It counts from the Fermi level. For a shift from a gas, the clean face's work function is added. A shift is this line less the other, so that a positive one is a higher binding energy. Its initial-state part is the change in the depth of the shell's Kohn–Sham level without a hole, and its final-state part is the rest, which is negative where the hole is better screened. Satellites, multiplets and vibrations are left out.", "method": "Plane-wave PAW DFT in VASP 6.6.1, in r²SCAN, RPBE and PBEsol, all on that one structure, with a cutoff of 450 eV, real-space projectors, Gaussian smearing of 0.15 eV, a Γ-centred 3×3 mesh, and the Coulomb kernel cut off across the vacuum. The PAW files are Ti_sv, N_GW, Ru, C and H. Each energy is the difference of two self-consistent total energies, with and without the hole (ΔSCF). The hole is spherical and has no spin, and the rest of the core is frozen. The runs have no spin. The electron goes to the Fermi level. Our own classical correction, for a charge and its mirror image with the calculated dipole, takes out the repulsion of the hole's periodic images. Charges are Bader's, from critic2, and count the hole's own. They're only a rough guide to a shift, since a hole makes its atom's basin swell, and the border between two atoms of one element moves easily. So a species' gain of Bader electrons overstates what the hole draws from the slab, most of all where its atom is bonded to the surface. A bond here is a distance within about 0.4 Å of the sum of two covalent radii.", "scale": "The calculation gives only differences, so each functional is made to match one measured line of each element, which no shift depends on: Ru 3d5/2 at 280 eV from the Fermi level in ruthenium (as given by the X-Ray Data Booklet); C 1s at 290.84 eV in CH4 gas (as given by Wang and Chong, 2025); Ti 2p3/2 at 453.8 eV from the Fermi level in titanium (as given by the X-Ray Data Booklet); N 1s at 405.52 eV in NH3 gas (as given by Jana and Herbert, 2023).", "known_errors": "Our lab check was on faces of metals, clean and with atoms or small molecules. r²SCAN missed 19 measured shifts of the substrate's own top atoms by 0.07 eV on average, or 20% of their mean size (RPBE by 0.06 eV and PBEsol by 0.06 eV), and by 0.1 at most, and had the right sign in 15 of the 15 of 0.2 eV or more. It missed 34 binding energies by 0.20 eV on average, or 0.05% (RPBE by 0.26 eV and PBEsol by 0.27 eV), and by 0.7 at most. In a change of those from one species or surface to another it missed by 0.29 eV, or 23% of the changes' mean size. That met our own marks. It had no case like this one, with such a species on this sort of substrate, so these values' errors may be larger. A transition metal's own line in a compound is less sure: r²SCAN missed 6 measured shifts of Ti, Cr, Fe and Co between gases by 0.45 eV on average, or 18% (HSE06 by 0.30 eV). The scale of Ru and Ti is set in a metallic crystal, and carries over to other materials less well. On such scales r²SCAN's binding energies of gases were off from measurements by -0.1 to +0.1 eV for Sn, -1.2 to -0.3 eV for Ti, -1.1 to -0.3 eV for Cr, +0.3 to +0.4 eV for Fe and +0.2 to +0.9 eV for Co (at most 0.3%), and no other element was tested. A distance between such a line and another element's has that error too, and shifts between like compounds should be surer. On the molecules by which we chose the PAW files, r²SCAN's shifts differed on average from those of all-electron PySCF, whose whole core relaxes, by 0.34 eV for Ru (5%; 3 molecules; 0.07 eV in the final-state part alone), 0.05 eV for C (1%; 10 molecules; 0.03 eV in the final-state part alone), 0.09 eV for Ti (3%; 3 molecules; 0.10 eV in the final-state part alone) and 0.04 eV for N (1%; 8 molecules; 0.02 eV in the final-state part alone). In tests on Al, Cu or Ru, a line moved by 0.02 eV on average and 0.07 at most with the holes twice as far apart, at the same coverage (6 holes, in PBEsol); by 0.01 eV on average and 0.02 at most with a finer k-mesh (6 holes, in PBEsol); by 0.04 eV on average and 0.14 at most with a cutoff of 600 eV and exact projectors (6 holes, in r²SCAN). At the top of a tall species the holes' distance moved one by 0.11 eV. No thicker slab of a metal was tested. No shift of a surface species from a free molecule was checked against measurements, and such a one also has the error of the face's vacuum level. The lines are for this coverage, and include the field of the species in the other cells. In three PBEsol tests outside metals, a quarter of the coverage moved a line by 0.14 to 0.37 eV, or 14 to 27% of the species' change to the vacuum level. A line also depends on its structure: bonds 0.02 Å shorter moved one molecule's Hf 4f by 0.22 eV.", "doubts_on_the_structure": ["It counts as whole, but has 4 Ru–C bonds stretched by over 18%, and so has gone part of the way to a reaction."], "substrate": {"about": "Its own lines are of a hole in a supercell of 128 atoms of the bulk crystal, at the slab's calculated lattice. The scales' crystals have lattices of their own, so even a pure metal's line can differ a little from the one that sets its scale.", "binding_energy_eV": {"Ti 2p3/2": {"r²SCAN": 454.73, "RPBE": 454.75, "PBEsol": 454.76}, "N 1s": {"r²SCAN": 397.22, "RPBE": 397.22, "PBEsol": 397.43}}, "clean_face's_work_function_eV": {"r²SCAN": 2.71, "RPBE": 2.63, "PBEsol": 2.91}, "work_function_with_the_species_in_r²SCAN_eV": 2.96}, "lines": [{"line": "Ru 3d5/2", "atom": "Ru1", "which_is": "Ru in Ru(C6H6)(chd), bonded to 6 C, and to N of the surface", "atoms_like_it_with_itself": 1, "bond_lengths_ang": {"C": [2.15, 2.16, 2.18, 2.22, 2.28, 2.38], "surface N": [2.07]}, "height_over_the_clean_face's_outermost_heavy_atom_ang": 2.0, "binding_energy_eV": {"r²SCAN": 280.02, "RPBE": 279.98, "PBEsol": 279.94}, "shifts": [{"from": "free Ru(C6H6)(chd)'s Ru bonded to 10 C", "eV": {"r²SCAN": -2.62, "RPBE": -2.68, "PBEsol": -2.49}, "initial-state_part_in_r²SCAN_eV": -0.11, "final-state_part_in_r²SCAN_eV": -2.51}], "in_r²SCAN": {"bader_charge_without_and_with_the_hole_e": [0.28, 0.0], "species'_gain_of_bader_electrons_with_the_hole": 0.96, "correction_for_the_hole's_images_already_included_eV": -0.01}}, {"line": "C 1s", "atom": "C2", "which_is": "C in Ru(C6H6)(chd), bonded to H and 2 C, and to Ti of the surface", "atoms_like_it_with_itself": 1, "bond_lengths_ang": {"H": [1.09], "C": [1.37, 1.44], "surface Ti": [2.56]}, "height_over_the_clean_face's_outermost_heavy_atom_ang": 2.4, "binding_energy_eV": {"r²SCAN": 284.52, "RPBE": 284.45, "PBEsol": 284.53}, "shifts": [{"from": "free Ru(C6H6)(chd)'s C bonded to H, 2 C and Ru (the mean of 6 such atoms, at 290.33 eV in r²SCAN, which lie from 290.23 to 290.40)", "eV": {"r²SCAN": -3.11, "RPBE": -3.15, "PBEsol": -2.97}, "initial-state_part_in_r²SCAN_eV": -0.78, "final-state_part_in_r²SCAN_eV": -2.33}], "in_r²SCAN": {"bader_charge_without_and_with_the_hole_e": [-0.15, -1.32], "species'_gain_of_bader_electrons_with_the_hole": 0.84, "correction_for_the_hole's_images_already_included_eV": 0.0}}, {"line": "C 1s", "atom": "C3", "which_is": "C in Ru(C6H6)(chd), bonded to H, 2 C and Ru, and to Ti of the surface", "atoms_like_it_with_itself": 1, "bond_lengths_ang": {"H": [1.09], "C": [1.43, 1.44], "Ru": [2.15], "surface Ti": [2.63]}, "height_over_the_clean_face's_outermost_heavy_atom_ang": 2.5, "binding_energy_eV": {"r²SCAN": 285.01, "RPBE": 284.96, "PBEsol": 285.03}, "shifts": [{"from": "free Ru(C6H6)(chd)'s C bonded to H, 2 C and Ru (the one at 289.69 eV in r²SCAN, 1.42, 1.43 and 2.13 Å from its heavy neighbours)", "eV": {"r²SCAN": -1.97, "RPBE": -2.08, "PBEsol": -1.92}, "initial-state_part_in_r²SCAN_eV": 0.18, "final-state_part_in_r²SCAN_eV": -2.15}], "in_r²SCAN": {"bader_charge_without_and_with_the_hole_e": [-0.28, -1.31], "species'_gain_of_bader_electrons_with_the_hole": 0.75, "correction_for_the_hole's_images_already_included_eV": -0.01}}, {"line": "C 1s", "atom": "C4", "which_is": "C in Ru(C6H6)(chd), bonded to H, 2 C and Ru", "atoms_like_it_with_itself": 5, "bond_lengths_ang": {"H": [1.09], "C": [1.43, 1.51], "Ru": [2.22]}, "height_over_the_clean_face's_outermost_heavy_atom_ang": 3.2, "binding_energy_eV": {"r²SCAN": 284.49, "RPBE": 284.48, "PBEsol": 284.58}, "shifts": [{"from": "free Ru(C6H6)(chd)'s C bonded to H, 2 C and Ru (the one at 289.13 eV in r²SCAN, 1.43, 1.52 and 2.16 Å from its heavy neighbours)", "eV": {"RPBE": -2.02, "PBEsol": -1.87}, "initial-state_part_in_r²SCAN_eV": 0.17, "final-state_part_in_r²SCAN_eV": -2.1}], "in_r²SCAN": {"bader_charge_without_and_with_the_hole_e": [-0.07, -1.11], "species'_gain_of_bader_electrons_with_the_hole": 0.76, "range_of_the_like_atoms'_initial-state_shifts_from_this_one_eV": [-0.15, 0.33], "correction_for_the_hole's_images_already_included_eV": -0.03}}, {"line": "C 1s", "atom": "C5", "which_is": "C in Ru(C6H6)(chd), bonded to H and 2 C", "atoms_like_it_with_itself": 3, "bond_lengths_ang": {"H": [1.09], "C": [1.37, 1.44]}, "height_over_the_clean_face's_outermost_heavy_atom_ang": 2.9, "binding_energy_eV": {"r²SCAN": 284.3, "RPBE": 284.23, "PBEsol": 284.33}, "shifts": [{"from": "free Ru(C6H6)(chd)'s C bonded to H, 2 C and Ru (the mean of 6 such atoms, at 290.33 eV in r²SCAN, which lie from 290.23 to 290.40)", "eV": {"r²SCAN": -3.32, "RPBE": -3.37, "PBEsol": -3.17}, "initial-state_part_in_r²SCAN_eV": -0.63, "final-state_part_in_r²SCAN_eV": -2.69}], "in_r²SCAN": {"bader_charge_without_and_with_the_hole_e": [-0.1, -1.26], "species'_gain_of_bader_electrons_with_the_hole": 0.96, "range_of_the_like_atoms'_initial-state_shifts_from_this_one_eV": [-0.14, 0.21], "correction_for_the_hole's_images_already_included_eV": 0.0}}, {"line": "C 1s", "atom": "C6", "which_is": "C in Ru(C6H6)(chd), bonded to 2 H and 2 C", "atoms_like_it_with_itself": 2, "bond_lengths_ang": {"H": [1.09, 1.1], "C": [1.51, 1.54]}, "height_over_the_clean_face's_outermost_heavy_atom_ang": 4.7, "doubt": "With a hole in every cell the work function is under 2 eV, so the species probably draws too many electrons. In one such test, putting the holes twice as far apart cut those by 30%, and the line by 0.11 eV. The hole draws much of an electron from the slab, although it lies over 4 Å above the surface. That state may be weak in a spectrum, whose main line would then lie higher.", "binding_energy_eV": {"r²SCAN": 285.7, "RPBE": 285.67, "PBEsol": 285.67}, "shifts": [{"from": "free Ru(C6H6)(chd)'s C bonded to 2 H and 2 C", "eV": {"r²SCAN": -1.33, "RPBE": -1.42, "PBEsol": -1.28}, "initial-state_part_in_r²SCAN_eV": 0.18, "final-state_part_in_r²SCAN_eV": -1.51}], "in_r²SCAN": {"bader_charge_without_and_with_the_hole_e": [0.07, -1.04], "species'_gain_of_bader_electrons_with_the_hole": 0.76, "correction_for_the_hole's_images_already_included_eV": -0.12}}, {"line": "Ti 2p3/2", "atom": "Ti7", "which_is": "surface Ti bonded to 5 N and H, and to C of the species", "atoms_like_it_with_itself": 1, "bond_lengths_ang": {"N": [2.04, 2.1, 2.13, 2.13, 2.15], "H": [2.19], "species C": [2.63]}, "height_over_the_clean_face's_outermost_heavy_atom_ang": -0.1, "binding_energy_eV": {"r²SCAN": 454.94, "RPBE": 454.92, "PBEsol": 454.92}, "shifts": [{"from": "the substrate's own line", "eV": {"r²SCAN": 0.21, "RPBE": 0.17, "PBEsol": 0.17}, "initial-state_part_in_r²SCAN_eV": 0.3, "final-state_part_in_r²SCAN_eV": -0.09}], "in_r²SCAN": {"bader_charge_without_and_with_the_hole_e": [1.83, 1.45], "correction_for_the_hole's_images_already_included_eV": 0.0}}, {"line": "N 1s", "atom": "N8", "which_is": "surface N bonded to 5 Ti, and to Ru of the species", "atoms_like_it_with_itself": 1, "bond_lengths_ang": {"Ti": [2.05, 2.14, 2.14, 2.15, 2.15], "species Ru": [2.07]}, "height_over_the_clean_face's_outermost_heavy_atom_ang": -0.1, "binding_energy_eV": {"r²SCAN": 397.38, "RPBE": 397.41, "PBEsol": 397.63}, "shifts": [{"from": "the substrate's own line", "eV": {"r²SCAN": 0.16, "RPBE": 0.19, "PBEsol": 0.19}, "initial-state_part_in_r²SCAN_eV": 0.24, "final-state_part_in_r²SCAN_eV": -0.08}], "in_r²SCAN": {"bader_charge_without_and_with_the_hole_e": [-1.67, -1.43], "correction_for_the_hole's_images_already_included_eV": 0.0}}, {"line": "Ti 2p3/2", "atom": "Ti9", "which_is": "surface Ti bonded to 5 N, and to C of the species", "atoms_like_it_with_itself": 1, "bond_lengths_ang": {"N": [2.05, 2.1, 2.12, 2.14, 2.14], "species C": [2.56]}, "height_over_the_clean_face's_outermost_heavy_atom_ang": -0.1, "binding_energy_eV": {"r²SCAN": 454.8, "RPBE": 454.8, "PBEsol": 454.8}, "shifts": [{"from": "the substrate's own line", "eV": {"r²SCAN": 0.07, "RPBE": 0.04, "PBEsol": 0.04}, "initial-state_part_in_r²SCAN_eV": 0.15, "final-state_part_in_r²SCAN_eV": -0.08}], "in_r²SCAN": {"bader_charge_without_and_with_the_hole_e": [1.82, 1.44], "correction_for_the_hole's_images_already_included_eV": 0.0}}], "agreement_of_the_functionals": {"shifts_whose_sign_they_agree_on": 8, "shifts_whose_sign_they_disagree_on": 0, "other_shifts_within_0.1_eV_of_zero_in_one_or_more": 1, "their_mean_span": "0.13 eV, or 8% of the shifts' mean size"}, "clean_face's_top_atoms'_binding_energies_in_r²SCAN_eV": ["N bonded to 5 Ti, 0.0 Å deep: 396.83", "Ti bonded to 5 N, 0.2 Å deep: 454.80", "N bonded to 6 Ti, 2.2 Å deep: 397.44", "Ti bonded to 6 N, 2.2 Å deep: 454.55"], "structure": {"about": "In Å, with z along the outward normal. The atoms with lines are numbered, and the rest of the species and the slab's nearest atoms follow.", "cell_ang": [[10.77, 0.0, 0.0], [0.0, 10.77, 0.0], [0.0, 0.0, 23.0]], "atoms": ["Ru1 0.00 0.00 0.00", "C2 -4.07 1.58 0.39", "C3 2.08 -0.06 0.53", "C4 1.54 1.08 1.19", "C5 -1.86 2.38 0.96", "C6 1.29 1.01 2.68", "Ti7 2.11 0.27 -2.08", "N8 0.01 -0.15 -2.07", "Ti9 -4.51 1.08 -2.08", "C -3.63 0.28 0.44", "C -3.13 2.66 0.54", "C -1.43 1.03 1.25", "C -2.26 -0.07 0.75", "H -4.36 -0.53 0.43", "H -5.14 1.79 0.39", "H -3.48 3.69 0.49", "H -1.19 3.19 1.23", "H -0.98 0.93 2.22", "H -2.18 -1.02 1.26", "C 0.69 -0.35 3.08", "C 1.48 -1.32 0.89", "C 0.47 -1.23 1.86", "H 1.35 -0.88 3.77", "H -0.25 -0.22 3.62", "H 0.65 1.83 3.00", "H 2.25 1.17 3.20", "H 1.86 2.05 0.82", "H 2.98 -0.01 -0.09", "H 1.79 -2.25 0.41", "H -0.14 -2.12 2.02", "N 2.09 0.26 -4.12", "Ti 0.01 -0.15 -4.12", "N -4.53 1.09 -4.13", "N 4.17 0.68 -2.00", "N -2.46 1.51 -2.10", "N 1.69 2.36 -2.02", "N 2.52 -1.82 -2.03", "Ti -2.09 -0.55 -2.01", "Ti 0.41 -2.25 -2.07", "N -4.96 3.18 -2.03", "N -4.13 -1.02 -2.04", "Ti -0.39 1.96 -2.04", "Ti -2.88 3.56 -2.10", "N -2.05 -0.57 -4.09", "N -0.39 1.92 -4.10", "N 0.43 -2.22 -4.10", "Ti -4.11 -0.97 -4.15", "Ti -4.93 3.15 -4.14", "Ti 1.67 2.32 -4.15", "Ti 2.49 -1.80 -4.14", "Ti 4.17 0.68 -4.15", "Ti -2.46 1.50 -4.16", "Ti 4.58 -1.41 -2.16", "Ti 3.75 2.75 -2.15"]}, "run_times": ["the ground state of a slab in VASP, in PBEsol and then RPBE and then r²SCAN (131 atoms): 5,035 s on 16 vCPUs (AMD EPYC).", "a core hole of a slab in VASP, in PBEsol and then RPBE and then r²SCAN, 9 runs (131 atoms): 2,699 to 6,439 s each on 16 vCPUs (AMD EPYC, Intel Xeon)."]}